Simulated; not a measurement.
{"formula": "Rb2PmYSe4", "space_group": "P2/m", "property": "refractive index and optical absorption", "method": {"name": "r²SCAN+rVV10 by independent particles, moved to HSE06's gap, without excitons, local fields, phonons or spin–orbit coupling", "program": "our DFT code", "known_error": "We have no test with 4f electrons held in the core, and in our tests on 54 other crystals with direct gaps over 1.2 eV, it missed the refractive index measured below the gap by 3% on average."}, "notes": ["The 4f electrons of Pm are held in the core, so every transition from or to them is missing, and the real crystal can absorb light below these onsets.", "The onsets share the error of HSE06's gap. In our tests on six semiconductors with 4f electrons in the core, HSE06's gap was narrower than the measured one, mostly an edge of absorption, by 0.35 eV on average and by up to 0.6.", "The remaining notes are on the crystal's structure and ground state.", "Pm is calculated as trivalent, with its 4f electrons held in the core, so their moment and levels are left out. Its PAW file is pslibrary's, regenerated with an added f projector that was set by agreement with VASP.", "The gap in r²SCAN+rVV10 is usually too narrow, but the 4f levels that are left out, above all Pr's and Tb's, can really lie inside a wide gap, and make the real one narrower still."], "values": {"refractive_index_at_long_wavelengths": 2.27, "electronic_permittivity": 5.14, "refractive_index_at_589_nm": 2.42, "refractive_index_at_589_nm_by_polarisation": {"perpendicular to the ab plane": 2.31, "along b": 2.47, "along a": 2.47}, "birefringence_at_long_wavelengths": 0.111, "birefringence_at_589_nm": 0.155, "abbe_number": null, "onset_of_direct_absorption_at_1_per_μm_eV": 3.3, "onset_above_band_gap_eV": 0.61, "onset_of_direct_absorption_at_10_per_μm_eV": 3.44, "direct_absorption_at_589_nm_per_μm": 0, "efficiency_of_an_ideal_solar_cell_0.5_μm_thick_by_direct_absorption_percent": 2.5}, "structure": {"cell": {"a": 7.367, "b": 4.253, "c": 8.277, "beta": 107.25}, "sites": [["Rb", "1a", 0, 0, 0], ["Rb", "1e", 0.5, 0.5, 0], ["Pm", "1f", 0, 0.5, 0.5], ["Y", "1g", 0.5, 0, 0.5], ["Se", "2m", 0.2392, 0, 0.7012], ["Se", "2n", 0.2724, 0.5, 0.3012]], "relaxed_in": "r²SCAN+rVV10", "starting_structure": "a calculated one from the Alexandria database"}, "ground_state": {"method": "r²SCAN+rVV10", "program": "our DFT code", "energy_above_hull_meV_per_atom": 3, "magnetic_order_without_4f_moments": "none"}, "notes_on_the_results": {"notes": ["Every transition is moved up by 0.48 eV, which makes the least direct gap 2.69 eV, as in HSE06. That is also its band gap.", "The transition across r²SCAN+rVV10's least direct gap, at Γ, is weak: its Kane energy 2|p|²/m is 0.05 eV, as a mean over polarisations. That is summed over the 2 transitions within about 0.03 eV of the lowest. The first transition at that point whose mean Kane energy is 1 eV or more lies 0.72 eV higher.", "Direct absorption that is under 1 per μm, but can still matter in a thick piece, begins at the least direct gap of 2.69 eV.", "Some polarisation reaches 1 per μm at 3.27 eV, and at 3.37 eV all of them do, a spread of 0.11 eV. The first polarisation lies along b and the last along c, 90° apart.", "Up to 10 eV, the mean ε₂, smoothed by 0.1 eV, has peaks of 8.0 at 4.0 eV and 7.9 at 6.5 eV.", "The mean index rises by 0.1369 from 656 to 486 nm, for an Abbe number of 10.4, which doesn't count, since the crystal absorbs at or near those wavelengths.", "Sunlight (AM1.5G) offers 4.1 mA/cm² above the band gap of 2.69 eV, of which a film 500 nm thick on a mirror, with no reflection at its front, absorbs 1.1. With only the radiative loss of a perfect absorber with that gap, a film's efficiency would be 2.5%."]}, "run_times": {"this_property": ["Our DFT code, HSE06 single point with band energies (8 atoms, 48 k-points, bands at 4 k-points): 75 s on 16 vCPUs (Intel Xeon).", "Our DFT code, r²SCAN+rVV10 single point with independent-particle optics (8 atoms, 72 k-points, 36-point k-mesh for the optics, 106 bands, k·p interpolation between the k-points): 2.2 min on 4 vCPUs (Intel Xeon).", "Our DFT code, r²SCAN+rVV10 single point with independent-particle optics (8 atoms, 72 k-points, 1 k-point for the optics, 26 empty bands): 59 s on 4 vCPUs (Intel Xeon).", "Together these used 33 vCPU-minutes."]}}